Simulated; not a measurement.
{"formula": "Ni3VSb2(PO4)6", "space_group": "R3", "property": "magnetic ground state among collinear orders", "method": {"name": "r²SCAN+U (U = 2.4 eV on Ni and 1 eV on V)", "program": "dft", "known_error": "On oxides and halides with a U in our tests, it told rightly whether a magnet has a net moment or is an antiferromagnet in 158 of 184, missed measured ordered moments by 0.3 μB on average, and gave an order to 10 of 11 that really have none. Its competing phases and elements may have used any of our builds. Put on one zero, their energies agreed within 0.13 meV per atom in nine of ten, but about one magnetic run in fifty ended in another state."}, "notes": ["The moments are spins alone, and a site's is that within a sphere whose radius is about 0.4 of its atom's shortest bond.", "A label such as Ni1 counts that element's sites, in the structure's order.", "The values with spin–orbit coupling rest on a further run, with no atom moved and the spins started along c. All the others leave it out.", "In our tests on oxides of divalent Mn or Ni, the gap in r²SCAN with a U was mostly too narrow, by up to 1.8 eV."], "caution": "Some of these results are doubtful; see the notes after them.", "structure": {"cell": {"a": 8.561, "c": 21.573}, "sites": [["Ni", "3a", 0, 0, 0], ["Ni", "3a", 0, 0, 0.1989], ["Ni", "3a", 0, 0, 0.4937], ["V", "3a", 0, 0, 0.7036], ["Sb", "3a", 0, 0, 0.3513], ["Sb", "3a", 0, 0, 0.8667], ["P", "9b", 0.0384, 0.6653, 0.7599], ["P", "9b", 0.0486, 0.3778, 0.2635], ["O", "9b", -0.0097, 0.1982, 0.5366], ["O", "9b", 0.0085, 0.1858, 0.6541], ["O", "9b", 0.0139, 0.836, 0.7539], ["O", "9b", 0.0281, 0.811, 0.035], ["O", "9b", 0.0249, 0.1871, 0.2731], ["O", "9b", 0.1344, 0.6874, 0.8203], ["O", "9b", 0.1591, 0.6619, 0.0926], ["O", "9b", 0.1681, 0.4799, 0.5962]], "relaxed_in": "r²SCAN+U (U = 2.4 eV on Ni and 1 eV on V)", "starting_structure": "a calculated one from the Materials Project"}, "values": {"magnetic_order": "antiferromagnetic", "kind_of_order_is_decided_in_this_method": true, "net_moment_μB_per_formula_unit": 0.0, "site_moments_μB": {"Ni1": [1.68, -1.68], "Ni2": [1.75, -1.75], "Ni3": [1.72, -1.72], "Sb1": [0.13, -0.13], "O5": [0.1, -0.1], "O7": [0.1, -0.1]}, "with_spin_orbit": {"sizes_of_spin_moments_μB": {"Ni": 1.72}}, "without_it_on_the_same_k_points": {"sizes_of_spin_moments_μB": {"Ni": 1.72}}, "list_of_orders": [{"order": "the ground state's order (spins opposed in none of the Ni1–Ni2 pairs at 4.29 Å and all of the Ni2–Ni3 pairs at 5.02 Å)", "energy_meV_per_magnetic_atom": -19.8}, {"order": "spins opposed in all of the Ni1–Ni2 pairs at 4.29 Å and all of the Ni2–Ni3 pairs at 5.02 Å", "energy_meV_per_magnetic_atom": -15.2}, {"order": "spins opposed in none of the Ni1–Ni2 pairs at 4.29 Å and 2/3 of the Ni2–Ni3 pairs at 5.02 Å", "energy_meV_per_magnetic_atom": -15.0}, {"order": "parallel spins", "energy_meV_per_magnetic_atom": 0}]}, "ground_state": {"method": "r²SCAN+U", "program": "dft", "energy_above_hull_meV_per_atom": 122}, "notes_on_the_results": {"notes": ["By their coarse meshes of k-points, the list's energies can be several meV off.", "Spins are parallel out to 4.29 Å, and opposed in all of the Ni2–Ni3 pairs at 5.01 Å and in all of the Ni1–Ni2 pairs at 5.73 Å.", "This is the lowest state found from 17 collinear starts. The list's distances and energies, per Ni, are from rougher runs with fewer k-points, on the structure relaxed from parallel spins. With the two compared states relaxed and with the full k-points, this state lies 21 meV per Ni below parallel spins. The list leaves out further states, from −12.0 up."]}}